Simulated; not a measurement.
{"material": "amorphous Lu₀.₆Ga₀.₄O₁.₅ on 4H-SiC", "family": "amorphous insulators on GaN and silicon carbide", "design": {"channel": "4H-SiC", "host": "Lu", "guest": "Ga", "share": 0.4, "nitrogen": 0}, "what": "band alignment of amorphous Lu₀.₆Ga₀.₄O₁.₅ on 4H-SiC(0001)", "method": "The line-up is the mean of 10 stacks in r²SCAN, and the insulator's edges are the median of 6 vibrating cells in dielectric-dependent PBE0. All were quenched with the learned potential PET-MAD. The channel's edges are HSE06's, with spin–orbit coupling. The code is our DFT code, but for the channel's lattice and spin–orbit shift and the permittivity, which are VASP's. The interfaces are abrupt, with no interlayer. A stack has a gap if r²SCAN gives it over 0.3 eV at its one k-point. The others are averaged in, and the barriers are unsound if they are the majority. The optical permittivity is from r²SCAN in VASP.", "check_against_measurements": {"summary": "Barriers for holes were compared with 18 photoemission values from three groups, mostly of simple oxides on GaN. A change of insulator within one group's values was 0.63 eV off, against 1.03 eV for predicting no change, but among the metal oxides alone it was hardly better than predicting no change. Barriers for electrons failed the same check (1.6 eV off, no better than no change), and oxynitrides, the interface's own dipole and the other properties are unchecked.", "properties": {"barrier for holes": {"bar": "missed, with an error in a change of 0.63 eV, where 0.5 was allowed and predicting no change gives 1.03", "least_change_taken_as_resolved": "0.65 eV"}}, "failed": {"barrier for electrons": "an error in a change of 1.63 eV, against a bar of 0.50 and 1.60 for predicting no change"}}, "known_limit": "Against 12 measured cases on GaN and SiC, ten of this method's conduction edges were within about 0.8 eV, as often high as low. MgO's was about 3 eV too low, and that of an oxide of Al and Ti 1.5 eV too high. So a change in the barrier for electrons between insulators was no better than predicting none.", "caveats": ["By our own rule, a cell is partly crystallised if its cations' strongest Bragg peak is over half a perfect crystal's. Glassy ones have 0.15 to 0.4 of it, and some lie between.", "The hybrid's gaps of these glasses can miss those of real films by about 2 eV either way. Silica's is 9.9 eV against a measured 8.9 (Afanas'ev and Stesmans, 2000), and MgO's barriers on GaN are 2.3 eV for holes and 0.1 for electrons, against a measured 1.2 and 2.8 (Supardan and colleagues, 2019)."], "percent_of_stacks_with_a_gap": 90.0, "channel_gap_ev": 3.137, "values": {"electron_barrier_ev": 0.002, "hole_barrier_ev": 2.209, "insulator_gap_ev": 5.348, "density_g_cm3": 7.85, "optical_permittivity": 3.585}, "standard_errors_of_sampling": {"electron_barrier_ev": 0.065, "hole_barrier_ev": 0.082, "insulator_gap_ev": 0.082, "density_g_cm3": 0.049, "optical_permittivity": 0.024}, "partly_crystallised_but_counted_with_the_rest": {"stacks": "0 of 10", "cells_of_the_glass": "0 of 6"}, "definitions": "The barrier for holes is the channel's valence edge less the insulator's, and that for electrons is the insulator's conduction edge less the channel's. By our own rule, the glass's valence edge passes over one filled level for every 20 anions, which in oxides usually puts it 0.2 to 0.7 eV under the highest, and with nitrogen can put it further. Its conduction edge passes over up to as many empty levels that are spread over fewer than ten atoms.", "run_times": ["r²SCAN and HSE06 on the channel's crystal in our DFT code (8 atoms): 8 s on 16 vCPUs (Intel Xeon).", "melt, quench and vibrations of the glass with PET-MAD, 6 runs (105 atoms): 1,722 to 3,261 s each on 4 vCPUs (AMD EPYC).", "r²SCAN relaxation of the glass in our DFT code, 6 runs (105 atoms): 235 to 914 s each on 16 vCPUs (Intel Xeon).", "levels of the glass in our DFT code, once with HSE06 and twice with dielectric-dependent PBE0, 6 runs (105 atoms): 415 to 1,125 s each on 16 vCPUs (AMD EPYC, Intel Xeon).", "melt and quench of the insulator on the channel with PET-MAD, 10 runs (280 atoms): 706 to 1,774 s each on 16 vCPUs (AMD EPYC, Intel Xeon).", "r²SCAN relaxation of the stack in our DFT code, 10 runs (376 atoms): 276 to 804 s each on 16 vCPUs (Intel Xeon)."]}